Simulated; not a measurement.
{"material": "LuRu3B2", "space_group": "P6/mmm (191)", "method": "Plane-wave PAW DFT in our DFT code, on a perfect, fully ordered crystal, which may really be disordered, or stable only at another pressure or temperature. The main method, r²SCAN, relaxed it at 0 K within its space group, and searched its primitive cell for a lower electronic or magnetic state. Its Fermi surface is in r²SCAN, PBEsol, LAK (the meta-GGA of Lebeda, Aschebrock and Kümmel), HSE06 and r²SCAN with spin–orbit coupling, all from that structure and any moments, with no further search. Spin–orbit coupling is left out unless it's named. The interpolated bands were cut into sheets at a row of energies, for a thermal mean at 295 K, and Chambers's formula was summed over the electrons' semiclassical orbits on them, without magnetic breakdown. Except in any section on phonons, the scattering isn't calculated. Every state is assumed to have either the same mean free path λ or the same relaxation time, whose size then cancels from the weak-field Hall coefficient. In r²SCAN, PBEsol, LAK, HSE06 and r²SCAN with spin–orbit coupling the sheets are the program's coarser ones, since the run with the usual ones failed. The Hall tensors for assumed scattering in r²SCAN, PBEsol, LAK, HSE06 and r²SCAN with spin–orbit coupling, at 295 K, and any bands' parts of them, come instead from further runs, in which our own code summed the weak-field limit of Chambers's formula over the sheets' triangles, with no orbits. Those sheets were cut at the usual accuracy, though in PBEsol, LAK and HSE06 without the program's optional refinement.", "definitions": "The Hall tensor R is that of E = (R B) × J, and is negative for electrons. Its mean is a third of its trace. The Hall density is 1/|eR|, from that mean, and counts the carriers only for a single round pocket. ρλ is the resistivity times an equal path, and its mean is that of the mean conductivity. The Hall mobility is the size of the mean R over the mean resistivity, so in an anisotropic metal it mixes directions. It's left out where the anisotropy is extreme, or puts it above the mobility for every choice of axes. The ballistic conductance is per area of the named plane. x lies along a, y in the plane of a and b, and z at right angles to both.", "tests": "Our tests, as shares of a Hall tensor's largest component (or of 0.5e-10 m³/C, if that is more), for assumed scattering: in the main method, finer meshes and sheets moved about 4,000 metals' tensors at 0 K by a median 0.3%, about one in 100 by over 10%, and the worst by 56%. Our own sum over the triangles stands in for the orbits where the usual sheets failed, where ρλ differs over tenfold between directions, or where the tensors at 0 and 295 K lie very far apart. In PBEsol, VASP with BoltzTraP2 repeated 131 cells of up to 8 atoms within a median 2.5% for equal paths and 5% for equal times, though a tenth were over about 20% off, and the worst 73%. The finer settings moved the mean transverse magnetoresistance at 100 T nm by a median 0.3% of itself and up to 20%, where it's over 0.001%. HSE06's k-mesh is twice as coarse as the others', and neither it nor the phonons' meshes were tested.", "lab_check": "Our Hall coefficients missed their lab check, which was fixed beforehand for equal paths. In 15 nonmagnetic compounds at room temperature, two of them silicides and none an aluminide, the main method's differed from the measured ones by a median 59%, with one sign wrong, and 5 of 14 elements' signs were wrong too. For equal times the compounds' differed by 57%, with no sign wrong. With the phonons' own scattering they differed by 39%, with no sign wrong, in the 14 that gave a value. Most of the measurements are of films or were read off figures, and three doubtful ones were left out. Other studies of three of our worst misses, which we looked for only afterwards, differ from those used by up to tenfold and lie nearer to ours, so these figures may overstate our errors up to twofold.", "series": ["Crystals in P6/mmm with 2 B, 3 Ru and 1 X in the primitive cell: Hall coefficients", "Crystals in P6/mmm with 2 B, 1 Lu and 3 X in the primitive cell: Hall coefficients"], "doubts": ["Some of these results are doubtful; see the notes after them."], "with_the_phonons'_scattering": "Its phonons weren't calculated, so its stability is unchecked too.", "Hall_coefficient_at_295_K_for_assumed_scattering_1e-10_m3_C": {"r²SCAN": {"equal_mean_free_paths": {"field along a": 0.26, "field along c": 1.58, "mean": 0.699}, "equal_relaxation_times": {"field along a": 1.75, "field along c": 2.98, "mean": 2.16}}, "PBEsol": {"equal_mean_free_paths": {"field along a": 0.387, "field along c": 1.32, "mean": 0.698}, "equal_relaxation_times": {"field along a": 1.79, "field along c": 3.08, "mean": 2.22}}, "LAK": {"equal_mean_free_paths": {"field along a": 0.149, "field along c": 1.93, "mean": 0.741}, "equal_relaxation_times": {"field along a": 1.83, "field along c": 2.92, "mean": 2.19}}, "HSE06": {"equal_mean_free_paths": {"field along a": 0.937, "field along c": 2.18, "mean": 1.35}, "equal_relaxation_times": {"field along a": 1.5, "field along c": 2.25, "mean": 1.75}}, "r²SCAN with spin–orbit coupling": {"equal_mean_free_paths": {"field along a": 0.187, "field along c": 1.35, "mean": 0.574}, "equal_relaxation_times": {"field along a": 1.76, "field along c": 2.42, "mean": 1.98}}}, "its_mean_for_equal_paths": {"sign": "All 5 methods with a value have it positive, though they share that assumption.", "range_across_methods_1e-10_m3_C": 0.776, "as_percent_of_their_mean_size": 96.0}, "from_that_mean": {"r²SCAN": {"sign": "as of holes", "Hall_density_1e22_per_cm3": 8.92, "Hall_density_per_atom": 1.15, "Hall_mobility_for_each_nm_of_path_cm2_V_s": 0.627}, "PBEsol": {"sign": "as of holes", "Hall_density_1e22_per_cm3": 8.94, "Hall_density_per_atom": 1.15, "Hall_mobility_for_each_nm_of_path_cm2_V_s": 0.615}, "LAK": {"sign": "as of holes", "Hall_density_1e22_per_cm3": 8.42, "Hall_density_per_atom": 1.08, "Hall_mobility_for_each_nm_of_path_cm2_V_s": 0.663}, "HSE06": {"sign": "as of holes", "Hall_density_1e22_per_cm3": 4.62, "Hall_density_per_atom": 0.594, "Hall_mobility_for_each_nm_of_path_cm2_V_s": 1.31}, "r²SCAN with spin–orbit coupling": {"sign": "as of holes", "Hall_density_1e22_per_cm3": 10.9, "Hall_density_per_atom": 1.4, "Hall_mobility_for_each_nm_of_path_cm2_V_s": 0.497}}, "by_band_in_r²SCAN_for_equal_paths": {"about": "The bands near the Fermi level, upwards in energy, but for those with next to no part. Two that a screw axis sticks together on a face of the zone count as one.", "bands": [{"percent_of_the_conductivity": 0.1, "part_of_the_mean_Hall_coefficient_1e-10_m3_C": 0.019}, {"percent_of_the_conductivity": 31.7, "part_of_the_mean_Hall_coefficient_1e-10_m3_C": 1.91}, {"percent_of_the_conductivity": 42.2, "part_of_the_mean_Hall_coefficient_1e-10_m3_C": 0.543}, {"percent_of_the_conductivity": 26.1, "part_of_the_mean_Hall_coefficient_1e-10_m3_C": -1.77}]}, "magnetoresistance": {"about": "The rise of the resistivity in a field, in % and to no finer than 0.001, for equal paths. It depends only on the field times the path. A mean is over fields and currents along x, y and z. These values have no lab check.", "transverse_mean": {"r²SCAN": {"100 T nm": 1.6, "1000 T nm": 37.0}, "PBEsol": {"100 T nm": 1.7, "1000 T nm": 38.0}, "LAK": {"100 T nm": 1.5, "1000 T nm": 37.0}, "HSE06": {"100 T nm": 1.0, "1000 T nm": 30.0}, "r²SCAN with spin–orbit coupling": {"100 T nm": 1.5, "1000 T nm": 37.0}}, "longitudinal_mean": {"r²SCAN": {"100 T nm": 0.86, "1000 T nm": 16.0}, "PBEsol": {"100 T nm": 0.93, "1000 T nm": 17.0}, "LAK": {"100 T nm": 0.81, "1000 T nm": 17.0}, "HSE06": {"100 T nm": 0.44, "1000 T nm": 13.0}, "r²SCAN with spin–orbit coupling": {"100 T nm": 0.73, "1000 T nm": 15.0}}, "in_r²SCAN_at_100_T_nm": {"field along x": {"current along x": 1.0, "current along y": 1.8, "current along z": 2.0}, "field along y": {"current along x": 1.8, "current along y": 0.98, "current along z": 2.0}, "field along z": {"current along x": 1.1, "current along y": 1.1, "current along z": 0.61}}}, "Fermi_surface": {"r²SCAN": {"rho_lambda_1e-16_ohm_m2": {"along a": 13.3, "along c": 8.41, "mean": 11.1}, "mean_speed_1e5_m_s": 4.64, "ballistic_conductance_1e15_S_m2": {"(0001)": 0.79, "(10-10)": 0.582, "(11-20)": 0.583, "(10-11)": 0.747}}, "PBEsol": {"rho_lambda_1e-16_ohm_m2": {"along a": 13.5, "along c": 8.58, "mean": 11.3}, "mean_speed_1e5_m_s": 4.58, "ballistic_conductance_1e15_S_m2": {"(0001)": 0.767, "(10-10)": 0.571, "(11-20)": 0.569, "(10-11)": 0.734}}, "LAK": {"rho_lambda_1e-16_ohm_m2": {"along a": 13.5, "along c": 8.35, "mean": 11.2}, "mean_speed_1e5_m_s": 4.51, "ballistic_conductance_1e15_S_m2": {"(0001)": 0.8, "(10-10)": 0.58, "(11-20)": 0.583, "(10-11)": 0.748}}, "HSE06": {"rho_lambda_1e-16_ohm_m2": {"along a": 12.7, "along c": 7.52, "mean": 10.3}, "mean_speed_1e5_m_s": 4.99, "ballistic_conductance_1e15_S_m2": {"(0001)": 0.893, "(10-10)": 0.624, "(11-20)": 0.635, "(10-11)": 0.818}}, "r²SCAN with spin–orbit coupling": {"rho_lambda_1e-16_ohm_m2": {"along a": 13.9, "along c": 8.62, "mean": 11.5}, "mean_speed_1e5_m_s": 4.42, "ballistic_conductance_1e15_S_m2": {"(0001)": 0.773, "(10-10)": 0.561, "(11-20)": 0.56, "(10-11)": 0.724}}}, "at_0_K": {"Hall_coefficient_1e-10_m3_C": {"r²SCAN": {"equal_mean_free_paths": {"field along a": -0.039, "field along c": 1.64, "mean": 0.52}, "equal_relaxation_times": {"field along a": 1.66, "field along c": 3.15, "mean": 2.15}}}, "largest_change_of_a_component_with_finer_meshes_and_sheets_in_r²SCAN": {"equal_mean_free_paths": {"1e-10_m3_C": 0.026, "percent_of_the_largest_component": 1.6}, "equal_relaxation_times": {"1e-10_m3_C": 0.006, "percent_of_the_largest_component": 0.2}}}, "copper_calculated_likewise": {"Hall_coefficient_at_295_K_1e-10_m3_C": {"with_the_phonons'_scattering": {"r²SCAN": -0.399, "PBEsol": -0.389, "RPBE": -0.477}, "equal_mean_free_paths": {"r²SCAN": -0.357, "PBEsol": -0.358, "LAK": -0.35, "HSE06": -0.375}, "equal_relaxation_times": {"r²SCAN": -0.452, "PBEsol": -0.453, "LAK": -0.444, "HSE06": -0.472}}, "transverse_magnetoresistance_at_100_T_nm_percent": {"r²SCAN": 0.027, "PBEsol": 0.027, "LAK": 0.027, "HSE06": 0.028}}, "structure_in_r²SCAN": {"conventional_cell": {"lengths_A": [5.4421, 5.4421, 3.0056], "angles_deg": [90.0, 90.0, 120.0]}, "primitive_vectors_A": [[5.4421, 0.0, 0.0], [-2.721, 4.713, 0.0], [0.0, 0.0, 3.0056]], "fractional_sites": [["Lu", 0.0, 0.0, 0.0], ["Ru", 0.5, 0.0, 0.5], ["Ru", 0.0, 0.5, 0.5], ["Ru", 0.5, 0.5, 0.5], ["B", 0.3333, 0.6667, 0.0], ["B", 0.6667, 0.3333, 0.0]]}, "notes_on_the_results": {"doubts": ["In HSE06 the program warned of a possible lower state, with a gap or unpaired spins, though true metals can get that warning too. None was searched for.", "In r²SCAN its bands' parts of the mean Hall coefficient for equal paths nearly cancel, so unequal scattering could change even its sign."]}, "run_times": ["r²SCAN relaxation of the crystal, with a search for lower electronic states, in our DFT code (6 atoms): 72 s on 32 vCPUs (AMD EPYC 9755).", "r²SCAN Fermi sheets at 295 K, with their orbits in a magnetic field, in our DFT code, in which at least one calculation stopped for want of memory: 29 s on 16 vCPUs (AMD EPYC).", "r²SCAN Fermi sheets at 295 K, with their orbits in a magnetic field, in our DFT code (6 atoms): 39 s on 16 vCPUs (AMD EPYC).", "r²SCAN Fermi sheets at 0 K, with their orbits in a magnetic field, in our DFT code, 2 runs (6 atoms): 26 to 53 s each on 16 vCPUs (AMD EPYC 9755, Intel Xeon).", "PBEsol Fermi sheets at 295 K, with their orbits in a magnetic field, in our DFT code, in which at least one calculation stopped for want of memory: 40 s on 16 vCPUs (Intel Xeon).", "PBEsol Fermi sheets at 295 K, with their orbits in a magnetic field, in our DFT code (6 atoms): 27 s on 16 vCPUs (AMD EPYC).", "LAK Fermi sheets at 295 K, with their orbits in a magnetic field, in our DFT code, in which at least one calculation stopped for want of memory: 61 s on 16 vCPUs (AMD EPYC 9755).", "LAK Fermi sheets at 295 K, with their orbits in a magnetic field, in our DFT code (6 atoms): 53 s on 16 vCPUs (AMD EPYC 9755).", "HSE06 Fermi sheets at 295 K, with their orbits in a magnetic field, in our DFT code, in which at least one calculation stopped for want of memory: 119 s on 16 vCPUs (Intel Xeon).", "HSE06 Fermi sheets at 295 K, with their orbits in a magnetic field, in our DFT code (6 atoms): 38 s on 16 vCPUs (AMD EPYC).", "r²SCAN with spin–orbit coupling Fermi sheets at 295 K, with their orbits in a magnetic field, in our DFT code, in which at least one calculation stopped for want of memory: 176 s on 16 vCPUs (Intel Xeon).", "r²SCAN with spin–orbit coupling Fermi sheets at 295 K, with their orbits in a magnetic field, in our DFT code (6 atoms): 172 s on 16 vCPUs (Intel Xeon).", "r²SCAN Fermi sheets at 295 K, for the sum over their triangles, in our DFT code (6 atoms): 137 s on 16 vCPUs (AMD EPYC).", "PBEsol Fermi sheets at 295 K, for the sum over their triangles, in our DFT code (6 atoms): 65 s on 16 vCPUs (Intel Xeon).", "LAK Fermi sheets at 295 K, for the sum over their triangles, in our DFT code (6 atoms): 66 s on 16 vCPUs (Intel Xeon).", "HSE06 Fermi sheets at 295 K, for the sum over their triangles, in our DFT code (6 atoms): 37 s on 16 vCPUs (AMD EPYC).", "r²SCAN with spin–orbit coupling Fermi sheets at 295 K, for the sum over their triangles, in our DFT code, 2 runs (6 atoms): 45 to 406 s each on 16 vCPUs (AMD EPYC, Intel Xeon)."]}